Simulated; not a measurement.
{"formula": "BiInS2", "space_group": "R-3m", "property": "surface energy and work function", "of": {"face": "(0 0 0 1)", "terminations": ["S, with In at 1.46 Å beneath it as cut", "Bi, with S at 2.76 Å beneath it as cut"]}, "method": {"name": "r²SCAN+rVV10 on a slab", "program": "dft", "known_error": "In our r²SCAN tests, work functions were 0.2 eV too low on average and up to 0.7 (37 faces of 16 crystals), and five elements' mean surface energies within 21% of measurement; compounds' are untested."}, "notes": ["The surface stress is rough: in our test on one face of a metal, it went from 0.8 to 1.9 N/m with the mesh and the thickness.", "The cut breaks 8.3 Bi–S (2.76 Å) bonds per nm², for the two new faces together.", "The slab's two sides differ, so its energy and stress are their means, and any pair of numbers is in the order of the terminations.", "The slab is bare and stoichiometric. A learned potential (PET-OMat) chose its cut and starting positions, from which r²SCAN+rVV10 relaxed it, with its middle held. A reconstruction may have been missed, and no other thickness was tried.", "The values leave out spin–orbit coupling."], "structure": {"cell": {"a": 3.726, "c": 25.308}, "sites": [["Bi", "3a", 0, 0, 0], ["In", "3b", 0, 0, 0.5], ["S", "6c", 0, 0, 0.109]], "relaxed_in": "r²SCAN+rVV10", "starting_structure": "a calculated one from the Alexandria database", "slab": {"atoms": 8, "thickness_A": 16.9, "surface_cell": {"a": 3.73, "b": 3.73, "gamma": 120.0}}}, "values": {"mean_surface_energy_J_per_m2": 0.82, "work_function_eV": [7.09, 3.0], "mean_tensile_surface_stress_averaged_over_directions_N_per_m": 0.0, "outer_atoms_move_out_from_slab_middle_A": [{"S": -0.17}, {"Bi": -0.12}]}, "ground_state": {"method": "r²SCAN+rVV10", "program": "dft", "energy_above_hull_meV_per_atom": 30, "magnetic_order": "none"}, "notes_on_the_results": {"notes": ["Another cut of this face gives 0.98 J/m², as the mean of its two sides.", "Another cut of this face gives 1.02 J/m²."]}, "run_times": {"this_property": ["The learned potential PET-OMat, first guess at the structure, which DFT may not use (4 atoms): 9 s on 4 vCPUs (AMD EPYC).", "The learned potential PET-OMat, screening and relaxations of candidate slabs, 3 runs (at most 112 atoms): from 51 s (1 face) to 3.2 min (12 faces) on 16 vCPUs (AMD EPYC), summing to 5.6 min.", "r²SCAN+rVV10 relaxation in a fixed cell, 5 runs (cell with vacuum): from 4 s (8 atoms, 100 k-points, 4 steps) to 49 s (40 atoms, 25 k-points, 9 steps) on 16 vCPUs, summing to 2.6 min.", "r²SCAN+rVV10 single point, 6 runs: from 10 s (16 atoms, 135 k-points, cell with vacuum) to 99 s (40 atoms, 56 k-points, cell with vacuum) on 16 vCPUs, summing to 3.8 min.", "r²SCAN+rVV10 single point, 3 runs: from 22 s (8 atoms, 225 k-points, cell with vacuum) to 61 s (4 atoms, 2,205 k-points) on 4 vCPUs (Intel Xeon), summing to 1.9 min.", "Together these used 3.3 vCPU-hours.", "These runs were for 5 cuts of its faces together."]}}